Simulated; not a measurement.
{"film": "amorphous Al₂SiO₅", "guest": "Bi", "method": "Plane-wave PAW DFT in our DFT code, at Γ, in fixed periodic cells with one added atom of the guest. Many starts were proposed by a learned potential, and r²SCAN found every structure here, with a cutoff of 330 eV, coarse grids and a held total spin. Energies are single points at those structures, with a free spin and the program's search for lower electronic states, in r²SCAN, r²SCAN+rVV10 and PBEsol at 570 eV, and in HSE06 and DD-PBE0 at 510 eV. (The cutoffs are smooth, and the program's warnings quote their upper ends, 10% higher.) Another method may prefer another site, spin or path than r²SCAN's. DD-PBE0 is PBE0 with 1/ε∞ of exact exchange, here 0.39. A full shell with a wide gap was tested for a magnetic state only in r²SCAN. There is no spin–orbit coupling, and no thermal or zero-point term. A cell's highest filled and lowest empty Kohn–Sham levels are given where they lie at the guest, shifted for its images, which can put them outside the gap.", "cells": "The film is modelled by 6 periodic cells, with no surface, which were chosen from 8 for a low energy, a wide gap and few dangling bonds. First the learned potential PET-MAD-S 1.6 quenched them from the melt at a median rate of about 70 K/ps, with springs to keep hot anions from pairing. r²SCAN, in an earlier build of our DFT code, then aged each by keeping whichever of over 100 local disturbances lowered it, and r²SCAN+rVV10 relaxed it to zero stress. This record uses 2 of them.", "check_against_measurements": "We found no measured energy of solution or charge level to check these against. Ten ions' bonds in silica, two silicate glasses and As₂Se₃ were a mean of 3.7% from those in X-ray absorption, and mostly too long, which missed our mark of 3%. The measured ions have compensating charges nearby, which these lack, and six are in a glass of another composition.", "known_errors": "Cells scatter by a median 0.14 eV, and in 10 trials another seed's first search moved the stablest energy by a mean of 0.15 eV (each about 6% of a typical one), and at worst by 0.65 eV. In cells four times as large, 9 energies at charge +1 moved by a mean of 0.02 eV (about 1%), 16 at +2 by 0.10 eV (2%), and 10 at higher charges by 0.25 eV (5%), and at worst by 0.53 eV. About a tenth of charged sites have a potential that is centred away from the guest, and can be further off. VASP's r²SCAN, at the same structures, differed from 21 energies of solution by a mean of 0.04 eV (1.5%). A search twice as hard found a site over 0.1 eV lower for 16 of 81 charges, and ended that much higher for 3. Real films have rarer and deeper sites, and other defects, than a few small cells do, and their density may differ.", "film_alone": {"atoms_in_a_cell": {"Al": 28, "O": 70, "Si": 14}, "density_g_per_cm3": 2.85, "r²SCAN_permittivity_at_Γ_as_a_median_of_three_cells": {"static": 6.53, "optical": 2.55}, "gap_at_Γ_eV": {"r²SCAN": 4.64, "r²SCAN+rVV10": 4.55, "PBEsol": 3.92, "HSE06": 5.75, "DD-PBE0": 7.94}}, "definitions": "An energy of solution is that of moving one atom from its own crystal (rhombohedral Bi, relaxed in each semilocal method on a dense mesh), or from the vacuum, to the lowest site found in a cell. Any electrons go to or from the middle of that method's gap. A real contact sets another Fermi level, and each eV higher adds the charge × 1 eV, so a negative energy needn't mean that the metal dissolves. A charge is the whole cell's, and needn't be the guest's oxidation state. Its images are corrected by Kumagai and Oba's scheme. Charges from −1 to +3 were tried. A learned potential relaxed over 100 starts in a cell, in its voids and its bonds, and at each charge r²SCAN relaxed the lowest few and some others. In cell 1 r²SCAN also started from low sites found there for W and Na. In cell 2 r²SCAN also started from low sites found there for Ir, Mg and Ca. The guest replaces no atom, so a slow reaction with the film could end lower. A charge has values only if r²SCAN leaves no loose electron, hole or spin in the film in at least half of the cells, though the film's own bonds may take up or give a pair of electrons. A level under 0 or over the gap lies in a band. Two of the film's atoms count as bonded up to 0.33 Å over their covalent radii's sum, unless both are Si, Ge, B or P and they share two or more N, O or C neighbours. A bond is listed as broken or made only if their distance also changes by over 0.5 Å, and a metal's contacts with metals, Si or Ge aren't listed.", "stablest_charge_at_mid-gap": {"r²SCAN": "+1", "r²SCAN+rVV10": "+1", "PBEsol": "+3", "HSE06": "+3", "DD-PBE0": "+3"}, "its_mean_energy_of_solution_eV": {"from_its_crystal": {"r²SCAN": 2.19, "r²SCAN+rVV10": 1.89, "PBEsol": 1.86}, "from_the_free_atom": {"r²SCAN": -0.09, "r²SCAN+rVV10": -0.65, "PBEsol": -1.04, "HSE06": -0.39, "DD-PBE0": -0.83}}, "references'_moments_μB": {"the_free_atom": 3.0}, "mean_charge_levels_over_the_valence_edge_eV": {"r²SCAN": {"+3/+2": 2.15, "+2/+1": 2.21, "+1/0": 3.06, "0/−1": 3.08}, "r²SCAN+rVV10": {"+3/+2": 2.15, "+2/+1": 2.22, "+1/−1": 3.05}, "PBEsol": {"+3/+1": 1.99, "+1/−1": 2.79}, "HSE06": {"+3/+1": 2.99, "+1/0": 3.91, "0/−1": 3.95}, "DD-PBE0": {"+3/+1": 4.23, "+1/0": 5.12, "0/−1": 5.25}}, "methods_agree_on": {"the_stablest_charge": false, "the_sign_from_its_crystal": true, "the_sign_from_the_free_atom": true}, "by_charge": {"−1": {"mean_from_its_crystal_eV": {"r²SCAN": 3.69, "r²SCAN+rVV10": 3.45, "PBEsol": 3.56}, "mean_from_the_free_atom_eV": {"r²SCAN": 1.41, "r²SCAN+rVV10": 0.9, "PBEsol": 0.66, "HSE06": 1.94, "DD-PBE0": 2.13}, "r²SCAN_lowest_sites": {"cell 1": {"from_its_crystal_eV": 3.53, "film's_bonds_changed": {"broken": {"Al–O": 5, "Si–O": 1}, "made": {"Al–O": 3, "Si–O": 2}}, "neighbours_Å": "O 2.38, Al 2.71, Al 2.78", "guest's_Bader_charge_e": -0.43, "cell's_moment_μB": 0, "highest_filled_level": {"over_the_film's_valence_edge_eV": 1.42, "share_on_the_guest": 0.43}, "lowest_empty_level": {"over_the_film's_valence_edge_eV": 4.36, "share_on_the_guest": 0.47}, "atoms_within_3.6_Å_of_the_guest_xyz": "O -0.78 -1.99 -1.04; Al 2.39 -0.73 1.04; Al 1.39 1.61 -1.79; O -0.31 2.59 1.11; O 0.78 1.02 2.76; O -2.55 1.88 0.01; Al -1.01 3.03 -0.42; Si -1.67 -2.85 0.06; Si -0.44 2.07 2.61; O -1.89 1.24 2.62; O 0.78 3.18 -1.10; O 2.67 -2.23 0.30; O -2.92 -1.96 0.46; O -0.78 -3.24 1.35"}, "cell 2": {"from_its_crystal_eV": 3.86, "charge_correction_in_that_eV": 0.22, "film's_bonds_changed": {"broken": {"Al–O": 1, "Si–O": 1}, "made": {"Al–O": 1, "Si–O": 1}}, "neighbours_Å": "O 2.27, Al 2.85, Al 2.87", "guest's_Bader_charge_e": -0.51, "cell's_moment_μB": 0, "highest_filled_level": {"over_the_film's_valence_edge_eV": 3.29, "share_on_the_guest": 0.52}, "atoms_within_3.6_Å_of_the_guest_xyz": "O 0.99 -0.89 -1.84; Al 1.55 -0.30 2.38; Al 0.83 2.62 0.82; O 1.12 1.62 2.43; O -3.04 0.72 0.44; O -0.88 2.91 0.95; O -0.21 -3.29 0.59; Al -2.47 2.37 0.80; Al 2.53 -0.27 -2.47; O 0.94 -2.12 2.73"}}}, "0": {"mean_from_its_crystal_eV": {"r²SCAN": 2.94, "r²SCAN+rVV10": 2.67, "PBEsol": 2.79}, "mean_from_the_free_atom_eV": {"r²SCAN": 0.66, "r²SCAN+rVV10": 0.13, "PBEsol": -0.11, "HSE06": 0.87, "DD-PBE0": 0.84}, "r²SCAN_lowest_sites": {"cell 1": {"from_its_crystal_eV": 3.39, "film's_bonds_changed": {"broken": {"Al–O": 1}, "made": {"Al–O": 2}}, "neighbours_Å": "O 2.30, O 2.54, O 2.73, Al 2.97", "guest's_Bader_charge_e": 0.25, "cell's_moment_μB": 1.0, "guest's_Hirshfeld_moment_μB": 0.61, "highest_filled_level": {"over_the_film's_valence_edge_eV": 2.02, "share_on_the_guest": 0.45}, "lowest_empty_level": {"over_the_film's_valence_edge_eV": 3.5, "share_on_the_guest": 0.51}, "atoms_within_3.6_Å_of_the_guest_xyz": "O 0.87 -1.72 -1.25; O -1.47 0.33 2.04; O -0.11 2.68 0.52; Al -2.53 -0.73 -1.37; Al -2.00 -1.32 1.78; O 1.03 -0.84 2.83; O -1.07 -0.99 -2.94; Si 0.38 -1.67 -2.83; Si -1.16 3.04 -0.68; O -2.54 -2.15 0.33; O 3.21 1.03 -0.20; O -2.55 2.26 -0.93; O -0.48 2.77 -2.15"}, "cell 2": {"from_its_crystal_eV": 2.48, "film's_bonds_changed": {"broken": {"Si–O": 1}, "made": {"Al–O": 1, "Si–O": 1}}, "neighbours_Å": "O 2.26, O 2.64, Al 2.99", "guest's_Bader_charge_e": 0.15, "cell's_moment_μB": 1.0, "guest's_Hirshfeld_moment_μB": 0.63, "highest_filled_level": {"over_the_film's_valence_edge_eV": 2.7, "share_on_the_guest": 0.55}, "lowest_empty_level": {"over_the_film's_valence_edge_eV": 4.1, "share_on_the_guest": 0.53}, "atoms_within_3.6_Å_of_the_guest_xyz": "O 1.08 -0.95 -1.75; O -0.68 2.44 0.73; Al 1.63 -0.14 2.50; O -0.19 -3.02 0.71; O -3.00 0.79 0.54; Al 0.94 2.82 1.07; O 1.23 1.73 2.55; O 0.98 -1.86 2.79; Al -2.37 2.42 0.86; Al 0.28 -1.08 -3.33; Al 2.61 -0.30 -2.37; O -2.97 -0.53 -1.86"}}}, "+1": {"mean_from_its_crystal_eV": {"r²SCAN": 2.19, "r²SCAN+rVV10": 1.89, "PBEsol": 1.91}, "mean_from_the_free_atom_eV": {"r²SCAN": -0.09, "r²SCAN+rVV10": -0.65, "PBEsol": -0.99, "HSE06": -0.17, "DD-PBE0": -0.31}, "r²SCAN_lowest_sites": {"cell 1": {"from_its_crystal_eV": 2.62, "charge_correction_in_that_eV": 0.29, "film's_bonds_changed": {"broken": {"Al–O": 1}, "made": {"Al–O": 2}}, "neighbours_Å": "O 2.35, O 2.39, O 2.42, O 2.59, Al 2.71", "guest's_Bader_charge_e": 0.82, "cell's_moment_μB": 0, "highest_filled_level": {"over_the_film's_valence_edge_eV": 1.61, "share_on_the_guest": 0.5}, "lowest_empty_level": {"over_the_film's_valence_edge_eV": 3.4, "share_on_the_guest": 0.5}, "atoms_within_3.6_Å_of_the_guest_xyz": "O 0.96 -1.39 -1.64; O 0.62 -0.39 2.28; O -1.84 0.71 1.40; O -1.28 -0.27 -2.23; Al -2.25 -1.02 1.10; O -0.48 2.99 -0.04; Si -0.04 -1.09 -2.92; O 2.80 1.47 -0.79; O 2.65 1.09 1.76; Si 1.59 0.85 2.93; O -3.00 -1.65 -0.40; O -1.47 -2.06 2.40; Si -0.31 -1.31 3.30"}, "cell 2": {"from_its_crystal_eV": 1.76, "charge_correction_in_that_eV": 0.24, "film's_bonds_changed": {"broken": {"Si–O": 1}, "made": {"Al–O": 1, "Si–O": 1}}, "neighbours_Å": "O 2.16, O 2.42, O 2.65, Al 3.04", "guest's_Bader_charge_e": 0.76, "cell's_moment_μB": 0, "highest_filled_level": {"over_the_film's_valence_edge_eV": 1.34, "share_on_the_guest": 0.51}, "lowest_empty_level": {"over_the_film's_valence_edge_eV": 3.56, "share_on_the_guest": 0.46}, "atoms_within_3.6_Å_of_the_guest_xyz": "O 1.10 -0.36 -1.83; O -0.14 -2.32 0.67; O -0.50 2.57 0.42; Al 1.76 0.24 2.47; O -2.91 1.17 0.40; Si 1.14 -2.68 1.62; O 1.15 -1.50 2.76; O 1.28 2.07 2.41; Al 1.03 3.18 0.93; O -2.88 -0.12 -1.97; Al -1.89 -2.80 0.98; Al 0.34 -0.66 -3.46; Al -2.20 2.77 0.68"}}}, "+2": {"mean_from_its_crystal_eV": {"r²SCAN": 2.3, "r²SCAN+rVV10": 1.95, "PBEsol": 1.94}, "mean_from_the_free_atom_eV": {"r²SCAN": 0.01, "r²SCAN+rVV10": -0.6, "PBEsol": -0.96, "HSE06": -0.25, "DD-PBE0": -0.54}, "r²SCAN_lowest_sites": {"cell 1": {"from_its_crystal_eV": 2.36, "charge_correction_in_that_eV": 0.8, "film's_bonds_changed": {"broken": {"Al–O": 2, "Si–O": 1}, "made": {"Al–O": 1, "Si–O": 1}}, "neighbours_Å": "O 2.22, O 2.27, O 2.48, O 2.71", "guest's_Bader_charge_e": 1.4, "cell's_moment_μB": 1.0, "guest's_Hirshfeld_moment_μB": 0.63, "highest_filled_level": {"over_the_film's_valence_edge_eV": 1.59, "share_on_the_guest": 0.55}, "lowest_empty_level": {"over_the_film's_valence_edge_eV": 3.11, "share_on_the_guest": 0.54}, "atoms_within_3.6_Å_of_the_guest_xyz": "O 1.90 -0.29 1.12; O -0.28 1.94 1.15; O 0.80 -2.28 -0.57; O 0.28 2.25 -1.47; O 0.34 -1.93 2.25; O -3.07 -0.10 -0.13; O -1.75 0.68 -2.50; Al 0.65 3.10 0.06; Al 2.04 -2.27 1.00; O -1.82 -1.82 -1.94; Al -0.95 -2.98 -0.85; Si -0.43 1.64 -2.78; O 0.46 0.27 -3.27; Si -1.25 -2.24 2.11; O -2.28 -0.96 2.30; Si -0.27 1.89 2.83; O 2.36 2.43 0.45; O -1.60 -2.95 0.72; O 0.48 0.65 3.39; Al -1.08 -0.85 -3.28; Al 1.64 -0.61 3.12; Al 3.11 1.10 1.41"}, "cell 2": {"from_its_crystal_eV": 2.23, "charge_correction_in_that_eV": 0.94, "film's_bonds_changed": {"broken": {"Si–O": 1}, "made": {"Si–O": 1}}, "neighbours_Å": "O 2.14, O 2.41, O 2.61", "guest's_Bader_charge_e": 1.41, "cell's_moment_μB": 1.0, "guest's_Hirshfeld_moment_μB": 0.67, "highest_filled_level": {"over_the_film's_valence_edge_eV": 0.82, "share_on_the_guest": 0.58}, "lowest_empty_level": {"over_the_film's_valence_edge_eV": 2.38, "share_on_the_guest": 0.57}, "atoms_within_3.6_Å_of_the_guest_xyz": "O 1.11 -0.55 -1.74; O -0.18 -2.25 0.86; O -0.44 2.51 0.53; O -2.69 1.01 0.44; O 1.81 -1.18 2.07; Si 1.26 -2.60 1.60; O -2.74 -0.25 -1.84; O 1.45 1.94 2.47; Al 1.10 3.13 1.03; Al 0.36 -0.81 -3.40; Al -2.14 2.68 0.77; Al 2.28 0.33 2.73"}}}, "+3": {"mean_from_its_crystal_eV": {"r²SCAN": 2.46, "r²SCAN+rVV10": 2.07, "PBEsol": 1.86}, "mean_from_the_free_atom_eV": {"r²SCAN": 0.18, "r²SCAN+rVV10": -0.47, "PBEsol": -1.04, "HSE06": -0.39, "DD-PBE0": -0.83}, "r²SCAN_lowest_sites": {"cell 1": {"from_its_crystal_eV": 2.09, "charge_correction_in_that_eV": 1.64, "film's_bonds_changed": {"broken": {"Al–O": 4}, "made": {"Al–O": 3, "Si–O": 1}}, "neighbours_Å": "O 2.17, O 2.25, O 2.33, O 2.42, O 2.53", "guest's_Bader_charge_e": 2.01, "cell's_moment_μB": 0, "lowest_empty_level": {"over_the_film's_valence_edge_eV": 2.9, "share_on_the_guest": 0.47}, "atoms_within_3.6_Å_of_the_guest_xyz": "O 1.92 0.05 1.00; O 1.13 -1.80 -0.77; O -0.23 2.04 1.12; O 0.23 -1.78 1.63; O 0.33 2.08 -1.40; O -2.14 -0.72 1.84; Al 2.10 -2.06 0.75; Si -1.36 -2.18 1.67; O -3.11 0.26 -0.41; O -1.68 0.69 -2.65; Al 0.60 3.23 0.00; Si -0.36 1.67 -2.83; O -1.89 -2.82 0.30; O 0.45 0.72 3.32; O 0.55 0.37 -3.37; Si -0.24 2.02 2.79; O -2.01 -1.74 -2.26; Al 1.82 -0.28 2.99"}, "cell 2": {"from_its_crystal_eV": 2.83, "charge_correction_in_that_eV": 1.82, "film's_bonds_changed": {"broken": {"Al–O": 2, "Si–O": 1}, "made": {"Al–O": 3}}, "neighbours_Å": "O 2.15, O 2.21, O 2.22, O 2.41", "guest's_Bader_charge_e": 2.03, "cell's_moment_μB": 0, "lowest_empty_level": {"over_the_film's_valence_edge_eV": 2.7, "share_on_the_guest": 0.48}, "atoms_within_3.6_Å_of_the_guest_xyz": "O -1.46 -1.14 -1.10; O 0.34 -2.18 0.15; O -1.01 -0.34 1.94; O 0.56 -0.30 -2.33; O -2.02 1.87 0.41; Al -1.21 -0.31 -2.69; O 2.89 0.71 0.12; O -1.67 1.29 -2.13; Al -1.45 -2.73 -0.26; Si 1.79 -2.94 0.31; Si -2.62 2.00 -1.12; O 3.01 -1.92 -0.07; Al -0.30 -0.32 3.55"}}}}, "doubts": ["The cells are too small for a higher charge, which may be stabler."], "run_times": ["the guest's starting places, by geometry alone, 2 runs: 8 to 9 s each on 4 vCPUs (AMD EPYC 9755).", "relaxations with a learned potential, and not DFT, 20 runs (113 atoms): 6 to 19 s each on one shared H100.", "relaxations at each charge, in r²SCAN at the searches' cutoff, in our DFT code, 2 runs (113 atoms): 156 to 159 s each on one H100.", "relaxations at each charge, in r²SCAN at the searches' cutoff, in our DFT code, 10 runs (113 atoms): 159 to 1,075 s each on 4 vCPUs (AMD EPYC 9755).", "single points in r²SCAN, then r²SCAN+rVV10, then PBEsol, with the search for lower states, in our DFT code, 12 runs (112 to 113 atoms): 40 to 265 s each on 8 vCPUs (AMD EPYC, AMD EPYC 9755).", "single points in HSE06, then DD-PBE0, with the search for lower states, in our DFT code, 2 runs (112 atoms): 13 to 15 s each on one H200.", "relaxations of the film with the guest taken out, in r²SCAN at the searches' cutoff, in our DFT code, 2 runs (112 atoms): 863 to 1,450 s each on 4 vCPUs (AMD EPYC 9755).", "single points in r²SCAN, with the search for lower states, in our DFT code, 2 runs (112 atoms): 111 to 263 s each on 8 vCPUs (AMD EPYC 9755).", "single points in HSE06, then DD-PBE0, with the search for lower states, in our DFT code, 10 runs (113 atoms): 15 to 43 s each on one H100.", "the free atom in r²SCAN, in our DFT code (1 atoms): 50 s on 8 vCPUs (AMD EPYC).", "the free atom in r²SCAN+rVV10, in our DFT code (1 atoms): 84 s on 8 vCPUs (AMD EPYC).", "the free atom in PBEsol, in our DFT code (1 atoms): 26 s on 8 vCPUs (AMD EPYC).", "the free atom in HSE06, in our DFT code (1 atoms): 40 s on 8 vCPUs (AMD EPYC).", "the free atom in DD-PBE0, in our DFT code (1 atoms): 40 s on 8 vCPUs (AMD EPYC 9755).", "the guest's own crystal, relaxed in r²SCAN, in our DFT code (2 atoms): 26 s on 8 vCPUs (AMD EPYC).", "the guest's own crystal, relaxed in r²SCAN+rVV10, in our DFT code (2 atoms): 35 s on 8 vCPUs (AMD EPYC).", "the guest's own crystal, relaxed in PBEsol, in our DFT code (2 atoms): 16 s on 8 vCPUs (AMD EPYC)."]}